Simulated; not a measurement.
{"step": "cod* → cyclo[CH2CH2CHCHCH2CHCHCH]* + H*", "abbreviations": {"cod": "1,5-cyclooctadiene, C8H12"}, "face": "η₂-CuAl(001)", "about": "Part of a network of reactions for the thermal atomic layer deposition of CuAl on itself. The slab was cut from the crystal at rev-vdW-DF2's lattice (a = 12.064, b = 4.085, c = 6.914 Å), and is 11.3 Å thick, with its lowest 70% of atoms held and Al and Cu outermost. That cell is monoclinic, with β = 124.9°. In rev-vdW-DF2 it had the lowest surface energy of 43 endings of 6 low-index faces that aren't polar, each in its smallest cell, at chemical potentials midway between those of the film's equilibria with its two neighbouring solids. In rev-vdW-DF2's tests of this slab with Cl, CO and an adatom, a finer k-mesh than the energies' moved an energy of adsorption by up to 0.02 eV (1.6%), a wider cell (where the site was the same) by 0.01 eV (1.1%), and more held layers by 0.05 eV (3.6%), where the percentages are of those energies' mean size. The film is taken to be this form of the crystal, though it may grow in another, or be amorphous.", "method": "Plane-wave PAW DFT in our DFT code. rev-vdW-DF2 made the structures and vibrations, from starts that learned potentials proposed, and r²SCAN+rVV10, optB88-vdW and RPBE are single points on those structures. optB88-vdW is close kin to rev-vdW-DF2, so their agreement shows little, and RPBE has no dispersion, so it binds large fragments too weakly. A star marks what is adsorbed. Each fragment is alone in its cell on a clean face, where a film that grows is crowded and rough. Energies are electronic, with no zero-point energy unless they say so. The slab is Al60Cu55, with its lowest 80 atoms held, in a cell of 1.23 nm² by 30 Å, with a dipole correction. Its k-mesh is 2×2 shifted for structures and 3×3 shifted for energies, which are extrapolated from a Gaussian smearing of 0.2 eV. Each energy had a search for lower electronic states. rev-vdW-DF2's also tested for a magnet, and the other methods have spin only where it found one. Wavenumbers are with the slab held still, so by the reduced mass the stretch of a bond to one of its atoms is too low, by up to about half where that atom is much the lighter. Reactants and products are each at their lowest found, and apart, from runs that aren't among those timed here. Free molecules and solids were relaxed in rev-vdW-DF2 too, in cells and meshes of their own, and each method has one cutoff for them and the slab. Atoms count as bonded within 1.22 times the sum of their covalent radii plus 0.1 Å, and hollows of different stacking aren't told apart.", "search": "The learned potential PET-MAD began 18 scans and 40 guesses with the bonds half made, and refined the lowest, which it also tried at 24 other places. Another learned potential climbed from 32 copies of the lowest tops. DFT tried 3 of the lowest paths, and a lower one may exist. Moves between sites and conformers are taken to be faster than the step. One calculator jumped between all these structures, which is the likely cause of any warning on its trajectory's energy.", "known_errors": ["Against 15 barriers of small molecules on Ru, Rh, Ir and NiAl, derived from measurements (three are those of functionals that match molecular beams, one of them RPBE), the mean absolute error was 0.41 eV (46% of the mean size) in rev-vdW-DF2, 0.50 (55%) in r²SCAN+rVV10, 0.35 (39%) in optB88-vdW and 0.16 (18%) in RPBE. On average rev-vdW-DF2 put the 7 from the gas 0.56 eV (77%) too low, the 5 splittings on the surface 0.29 eV (31%) too low and the 3 recombinations 0.28 eV (22%) too high. In rev-vdW-DF2, 29 differences between them of over 0.2 eV (0.87 on average) were 58% off, and 86% had the right sign. So rev-vdW-DF2 missed our pass mark (0.2 eV and 25%, with differences under 50% off and 85% right in sign). RPBE met it. Trends between faces are barely tested. No measured case had a halogen, a precursor or a large ligand, or was on Mo or a silicide.", "A random 162 steps were searched again on PET-MAD alone, about three times as hard and from another seed. In rev-vdW-DF2 its top was over 0.1 eV lower (about 14% of a typical barrier) in 24, and that much higher in 11. Only 10 of the lower ones were converged saddles that lead to the products, and those were at most 0.5 eV lower.", "As a test of the program alone, VASP made r²SCAN+rVV10 single points on the same structures for 1099 steps of smaller fragments without spin. Its barriers differed from our DFT code's by a mean 0.004 eV (0.6% of their mean size), and by at most 0.03."], "outcome": "The top is a saddle that was converged on DFT's forces, with a negative curvature along its mode. DFT relaxations from its two sides gave the structures before and after it. Those could stop at 0.05 eV/Å, so either may be a shelf and no true minimum.", "top_above_the_reactants_eV": {"rev-vdW-DF2": 0.92, "r²SCAN+rVV10": 0.96, "optB88-vdW": 0.94, "RPBE": 1.26, "range": "0.34 eV, 33% of their mean size (0.04 eV without RPBE)"}, "top_above_the_free_molecule_eV": {"rev-vdW-DF2": -0.46, "r²SCAN+rVV10": -0.39, "optB88-vdW": -0.59, "RPBE": 0.99, "range": "1.58 eV, 260% of their mean size (0.20 eV without RPBE)", "signs": "differ, but only by RPBE's"}, "reaction_energy_eV": {"rev-vdW-DF2": 0.24, "r²SCAN+rVV10": 0.3, "optB88-vdW": 0.18, "RPBE": 0.57, "range": "0.39 eV, 121% of their mean size (0.12 eV without RPBE)", "signs": "agree"}, "rates": {"about": "By transition-state theory, at kT/h over the highest in free energy of the top and the two sides, with no tunnelling, diffusion or count of equivalent paths. Where two fragments meet, a constant is per site, and is to be multiplied by both coverages. The adsorbate's atoms vibrate harmonically on a rigid slab, with imaginary modes and those under 50 cm⁻¹ raised to that, which understates the entropy of what is loosely bound.", "°C": [200, 300, 400], "forward": {"rev-vdW-DF2_zero_point_change_to_the_top_eV": -0.18, "rev-vdW-DF2_prefactor_over_the_top_at_300_°C_per_s": "9.6e+11", "log10_rate_constant_per_s": {"rev-vdW-DF2": [4.1, 5.5, 6.5], "r²SCAN+rVV10": [3.6, 5.1, 6.2], "optB88-vdW": [3.8, 5.3, 6.3], "RPBE": [0.4, 2.5, 4.0], "range": [3.7, 3.0, 2.5], "range_without_RPBE": [0.5, 0.4, 0.3]}}, "backward": {"rev-vdW-DF2_zero_point_change_to_the_top_eV": -0.02, "rev-vdW-DF2_prefactor_over_the_top_at_300_°C_per_s": "4.0e+12", "log10_rate_constant_per_s": {"rev-vdW-DF2": [5.6, 6.8, 7.7], "r²SCAN+rVV10": [5.8, 7.0, 7.8], "optB88-vdW": [4.7, 6.1, 7.1], "RPBE": [5.5, 6.8, 7.6], "range": [1.1, 0.9, 0.7], "range_without_RPBE": [1.1, 0.9, 0.7]}}, "from_the_gas": {"about": "Of an ideal gas that is trapped at every collision, and then either leaves or takes this step, on 15 sites a nm².", "collisions_per_site_and_s_at_10_Pa": [7800.0, 7100.0, 6500.0], "log10_chance_per_collision": {"rev-vdW-DF2": [-0.1, -0.7, -1.3], "r²SCAN+rVV10": [-0.4, -1.2, -1.8], "optB88-vdW": [0.0, -0.1, -0.5], "RPBE": [-15.0, -13.3, -12.1], "range": [15.0, 13.2, 11.6], "range_without_RPBE": [0.4, 1.1, 1.3]}}}, "in_rev-vdW-DF2": {"apart": {"cod*": "C to 1 Al (×2)", "cyclo[CH2CH2CHCHCH2CHCHCH]*": "C to 1 Al (×3)", "H*": "H to 1 Al"}, "along_the_path": {"before": {"eV_against_the_top_on_the_structures_mesh": -0.75, "parting_C8–H9_Å": 1.12, "bonded": "C to 1 Al (×2)"}, "top": {"eV_against_the_top_on_the_structures_mesh": 0.0, "parting_C8–H9_Å": 1.81, "bonded": "C to 1 Al (×3); H to 1 Cu"}, "after": {"eV_against_the_top_on_the_structures_mesh": -0.15, "parting_C8–H9_Å": 2.65, "bonded": "C to 1 Al (×3); H to 1 Al and 1 Cu"}}, "at_the_top": {"bonds_to_the_slab_Å": {"C1–Al(s)": [2.05], "C3–Al(s)": [2.04], "H9–Cu(s)": [1.58], "C13–Al(s)": [2.13]}, "own_bonds_Å": {"C1–C3": 1.56, "C3–C5": 1.54, "C5–C8": 1.51, "C8–C11": 1.38, "C11–C13": 1.45, "C13–C15": 1.53, "C1–C18": 1.54, "C15–C18": 1.53}, "bader_charge_e": -1.89, "bader_charges_e": {"C1": -0.58, "C3": -0.57, "C5": 0.05, "C8": -0.06, "C11": -0.03, "C13": -0.49, "C15": 0.05, "C18": 0.05}, "work_function_eV": {"clean": 4.09, "with_it": 4.07}, "d_band_centre_of_the_bonded_atoms_when_clean_eV": -3.45, "largest_move_of_a_slab_atom_Å": 0.52, "wavenumbers_cm-1": "250i 75 93 137 191 207 226 281 312 317 389 390 463 470 521 534 620 711 723 756 784 797 828 890 909 943 989 997 1020 1034 1048 1092 1143 1179 1189 1210 1242 1271 1275 1297 1314 1332 1344 1362 1407 1409 1420 1438 1556 2833 2848 2863 2876 2892 2910 2918 2921 2935 2993 3028", "structure_Å": "C1 0.00 0.00 2.10; H2 1.02 0.40 2.26; C3 0.16 -1.55 2.15; H4 1.22 -1.75 2.40; C5 -0.64 -2.30 3.24; H6 -0.40 -1.88 4.23; H7 -0.25 -3.33 3.27; C8 -2.15 -2.43 3.16; H9 -2.11 -2.92 1.41; H10 -2.49 -3.39 3.55; C11 -3.17 -1.53 2.97; H12 -4.16 -1.99 3.07; C13 -3.24 -0.20 2.40; H14 -4.28 0.16 2.47; C15 -2.33 0.95 2.84; H16 -2.35 1.75 2.07; H17 -2.80 1.41 3.74; C18 -0.87 0.66 3.19; H19 -0.83 0.07 4.13; H20 -0.41 1.63 3.44; Al(s) -0.22 0.82 0.24; Al(s) -0.01 -2.52 0.37; Cu(s) -2.46 -2.93 -0.13; Al(s) -3.38 -0.58 0.31"}}, "notes": ["No barrier was sought between the gas and its adsorbed state."], "run_times": ["a search for a fragment's poses with the learned potential PET-MAD (135 atoms): 1,274 s on 16 vCPUs (AMD EPYC).", "a search for a step's saddles with the learned potential PET-MAD (135 atoms): 2,424 s on 16 vCPUs (AMD EPYC).", "rev-vdW-DF2 search for a saddle and its ends in our DFT code, with the learned potential PET-MAD choosing the steps, 2 runs (135 atoms): 879 to 1,404 s each on 16 vCPUs (Intel Xeon).", "rev-vdW-DF2 relaxation of a slab in our DFT code (115 atoms): 109 s on 16 vCPUs (Intel Xeon).", "rev-vdW-DF2 single point on a slab in our DFT code, with a search for lower electronic states, 3 runs (115 to 135 atoms): 36 to 541 s each on 16 vCPUs (AMD EPYC).", "r²SCAN+rVV10 single point on a slab in our DFT code, with a search for lower electronic states, 2 runs (115 to 135 atoms): 228 to 773 s each on 16 vCPUs (AMD EPYC, Intel Xeon).", "optB88-vdW single point on a slab in our DFT code, with a search for lower electronic states, 2 runs (115 to 135 atoms): 80 to 135 s each on 16 vCPUs (AMD EPYC, Intel Xeon).", "RPBE single point on a slab in our DFT code, with a search for lower electronic states, 2 runs (115 to 135 atoms): 85 to 104 s each on 16 vCPUs (AMD EPYC, Intel Xeon).", "searches for saddles and their ends with a learned potential, and not DFT (135 atoms): 30 s on one shared H100.", "rev-vdW-DF2 force constants of an adsorbate by finite differences in our DFT code, 4 runs (135 atoms): 749 to 1,415 s each on 16 vCPUs (AMD EPYC, Intel Xeon)."]}